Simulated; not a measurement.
{"formula": "Ba6Bi2NS", "space_group": "Fm-3m", "property": "relaxed structure and formation energy", "method": {"name": "r²SCAN+rVV10", "program": "our DFT code"}, "notes": ["A learned potential took the relaxation's first steps, and DFT finished it. No distortion of lower symmetry was looked for, except any that an order of spins or orbitals brings, so the crystal may be unstable against one.", "The values with spin–orbit coupling rest on a further run, with no atom moved. All the others leave it out. In our tests on six compounds, our DFT code and VASP differed by 0.01 eV per atom on average in the coupling's effect on the formation energy.", "The hull is built from a list of measured and predicted phases of these elements, in the same method. Most of those were relaxed by a learned potential and then loosely by DFT, which in a few left the potential's cell as it was.", "Without spin–orbit coupling, which lowers free atoms of Tl, Pb, Bi and Po, the cohesive energy is too high.", "The states at the Fermi level are averaged over about 0.1 eV.", "Our list of phases has no other structure of this formula, so none was compared."], "structure": {"cell": {"a": 11.422}, "sites": [["Ba", "24e", 0.2361, 0, 0], ["Bi", "8c", 0.25, 0.25, 0.25], ["N", "4a", 0, 0, 0], ["S", "4b", 0.5, 0.5, 0.5]], "relaxed_in": "r²SCAN+rVV10", "before_relaxation": {"source": "a calculated one from the Alexandria database", "space_group": "Fm-3m", "cell": {"a": 11.618}, "sites": [["Ba", "24e", 0.237, 0, 0], ["Bi", "8c", 0.25, 0.25, 0.25], ["N", "4a", 0, 0, 0], ["S", "4b", 0.5, 0.5, 0.5]]}}, "values": {"formation_energy_eV_per_atom": -1.239, "energy_above_hull_meV_per_atom": 102, "cohesive_energy_eV_per_atom": 3.87, "band_gap_eV": 0.0, "states_at_fermi_level_per_eV_per_atom": 0.47, "unenhanced_sommerfeld_coefficient_mJ_per_K2_per_mol_of_atoms": 1.11, "density_g_per_cm3": 5.74, "volume_Å3_per_atom": 37.25, "magnetic_order": "none", "formation_energy_with_spin_orbit_eV_per_atom": -1.227, "band_gap_with_spin_orbit_eV": 0.0, "states_at_fermi_level_with_spin_orbit_per_eV_per_atom": 0.47, "dimensions_of_bonding": 3, "is_polar": false, "nearest_neighbours_Å": {"Ba–N": 2.7, "Ba–S": 3.01, "Ba–Bi": 4.04}, "neighbours": {"Ba": "1 N at 2.70 Å, 1 S at 3.01 Å (N–Ba–S 180°), 4 Ba at 3.81 Å and 4 Bi at 4.04 Å", "Bi": "12 Ba at 4.04 Å [cuboctahedron]", "N": "6 Ba at 2.70 Å [NBa₆ octahedron]", "S": "6 Ba at 3.01 Å [SBa₆ octahedron]"}, "lowest_mixture_of_other_formulas": [{"formula": "Ba3BiN", "space_group": "P6_3/mmc", "share_of_atoms": 0.5, "formation_energy_eV_per_atom": -1.087, "structure_is_from": "the Materials Project"}, {"formula": "Ba5Bi3", "space_group": "P6_3/mcm", "share_of_atoms": 0.267, "formation_energy_eV_per_atom": -1.155, "structure_is_from": "the Materials Project"}, {"formula": "BaS", "space_group": "Fm-3m", "share_of_atoms": 0.2, "formation_energy_eV_per_atom": -2.448, "structure_is_from": "the Materials Project"}, {"formula": "Ba", "share_of_atoms": 0.033}], "energy_above_that_mixture_meV_per_atom": 102}, "notes_on_the_results": {"notes": ["The formation energy is relative to bcc Ba, rhombohedral Bi, N₂ molecules and orthorhombic S₈.", "No moments survive from a start with parallel spins. The first, coarse run had moments, which died in the relaxation."], "on_the_method": {"known_error": "On compounds with a large volume per atom in our tests, it missed measured formation enthalpies by 0.06 eV per atom and volumes by 1.7% on average. Its competing phases and elements may have used any of our builds. Put on one zero, their energies agreed within 0.13 meV per atom in nine of ten, but about one magnetic run in fifty ended in another state."}}, "run_times": {"relaxation_and_ground_state": ["The learned potential PET-MAD, first guess at the structure, which DFT may not use (10 atoms): 11 s on 4 vCPUs (AMD EPYC).", "Our DFT code, r²SCAN+rVV10 single point, 3 runs (10 atoms): from 7 s (5×5×5 k-mesh, light settings) to 10 s (5×5×5 k-mesh, spin-polarised, light settings) on 4 vCPUs (Intel Xeon), summing to 25 s.", "Our DFT code, r²SCAN+rVV10 relaxation, 2 runs (10 atoms): 6 s (6×6×6 k-mesh, 3 steps) and 11 s (5×5×5 k-mesh, spin-polarised, 5 steps) on 16 vCPUs (AMD EPYC).", "Our DFT code, r²SCAN+rVV10 single point with band energies (10 atoms, 5×5×5 k-mesh, bands at 29 k-points): 28 s on 4 vCPUs (Intel Xeon).", "Our DFT code, r²SCAN+rVV10 single point with density of states (10 atoms, 4×4×4 k-mesh, 8×8×8 k-mesh for the density of states): 12 s on 4 vCPUs (Intel Xeon).", "Our DFT code, r²SCAN+rVV10+SOC single point with density of states (10 atoms, 4×4×4 k-mesh, 8×8×8 k-mesh for the density of states): 24 s on 16 vCPUs (Intel Xeon).", "Together these used 16 vCPU-minutes."]}}